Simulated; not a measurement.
{"series": "SiCl3CH2CHCH2* → CH2CHCH2* + SiCl3*, on the clean faces of conductors", "what_changes": "the face", "about": "These values are gathered from the members' own records, and the series may have further members that aren't given here. A pair of members is compared in the methods that have both. The methods disagree on it if two put it in opposite orders, each by more than any stated margin, and it's otherwise too close to tell if one is within that margin. Signs are counted likewise. A percentage is null where the mean size is within the margin. Agreement between methods doesn't show that they're right.", "quantities": [{"quantity": "the reaction's energy, in eV", "methods_and_checks": ["Plane-wave PAW DFT. rev-vdW-DF2 made the structures and vibrations, from starts that learned potentials proposed, and r²SCAN+rVV10, optB88-vdW and RPBE are single points on those structures. optB88-vdW is close kin to rev-vdW-DF2, so their agreement shows little, and RPBE has no dispersion, so it binds large fragments too weakly. A star marks what is adsorbed. Each fragment is alone in its cell on a clean face, where a film that grows is crowded and rough. Energies are electronic, with no zero-point energy unless they say so. Against 9 binding energies of H, O and small molecules on Ru, Rh and Ir, derived from measurements, the mean absolute error was 0.33 eV (29% of the mean size) in rev-vdW-DF2, 0.49 (43%) in r²SCAN+rVV10, 0.33 (29%) in optB88-vdW and 0.29 (25%) in RPBE. In rev-vdW-DF2, all of them were too strong. RPBE's error is mostly that of NH₃ and two alkanes, which it binds too weakly or not at all. In rev-vdW-DF2, 7 differences between them of over 0.2 eV (0.61 on average) were 25% off, and 100% had the right sign. So rev-vdW-DF2 missed our pass mark (0.2 eV and 25%, with differences under 50% off and 85% right in sign). Trends between faces are barely tested. No measured case had a halogen, a precursor or a large ligand, or was on Mo or a compound."], "members": [{"member": "CoSi(100)", "note": "SiCl3CH2CHCH2* is taken as it lands from the gas, with no full bond from its Si to the slab. A form with one may be much lower, and may be the one in which it lands on another face. ", "rev-vdW-DF2": -0.83, "r²SCAN+rVV10": -0.81, "optB88-vdW": -0.8, "RPBE": -0.79}, {"member": "CoSi₂(110)", "note": "SiCl3CH2CHCH2* is taken as it lands from the gas, with no full bond from its Si to the slab. A form with one may be much lower, and may be the one in which it lands on another face.", "rev-vdW-DF2": -0.36, "r²SCAN+rVV10": -0.46, "optB88-vdW": -0.19, "RPBE": -0.23}, {"member": "CoSi₂(111)", "note": "SiCl3CH2CHCH2* is taken as it lands from the gas, with no full bond from its Si to the slab. A form with one may be much lower, and may be the one in which it lands on another face.", "rev-vdW-DF2": -0.81, "r²SCAN+rVV10": -0.98, "optB88-vdW": -0.61, "RPBE": -0.57}, {"member": "IrSi(011)", "note": "SiCl3CH2CHCH2* is taken as it lands from the gas, with no full bond from its Si to the slab. A form with one may be much lower, and may be the one in which it lands on another face.", "rev-vdW-DF2": -1.19, "r²SCAN+rVV10": -1.38, "optB88-vdW": -1.05, "RPBE": -0.8}, {"member": "MnP-type RhSi(011)", "note": "SiCl3CH2CHCH2* is taken as it lands from the gas, with no full bond from its Si to the slab. A form with one may be much lower, and may be the one in which it lands on another face.", "rev-vdW-DF2": -0.79, "r²SCAN+rVV10": -0.82, "optB88-vdW": -0.68, "RPBE": -0.48}, {"member": "NiSi(010)", "note": "SiCl3CH2CHCH2* is taken as it lands from the gas, with no full bond from its Si to the slab. A form with one may be much lower, and may be the one in which it lands on another face.", "rev-vdW-DF2": -0.22, "r²SCAN+rVV10": -0.35, "optB88-vdW": -0.16, "RPBE": 0.01}, {"member": "NiSi(111)", "note": "SiCl3CH2CHCH2* is taken as it lands from the gas, with no full bond from its Si to the slab. A form with one may be much lower, and may be the one in which it lands on another face.", "rev-vdW-DF2": -1.0, "r²SCAN+rVV10": -1.12, "optB88-vdW": -0.96, "RPBE": -0.85}, {"member": "NiSi₂(111)", "note": "SiCl3CH2CHCH2* is taken as it lands from the gas, with no full bond from its Si to the slab. A form with one may be much lower, and may be the one in which it lands on another face.", "rev-vdW-DF2": -0.39, "r²SCAN+rVV10": -0.43, "optB88-vdW": -0.4, "RPBE": -0.3}, {"member": "PtSi(011)", "note": "SiCl3CH2CHCH2* is taken as it lands from the gas, with no full bond from its Si to the slab. A form with one may be much lower, and may be the one in which it lands on another face.", "rev-vdW-DF2": -0.43, "r²SCAN+rVV10": -0.55, "optB88-vdW": -0.35, "RPBE": -0.29}, {"member": "δ-Ni₂Si(100)", "note": "SiCl3CH2CHCH2* is taken as it lands from the gas, with no full bond from its Si to the slab. A form with one may be much lower, and may be the one in which it lands on another face.", "rev-vdW-DF2": -0.7, "r²SCAN+rVV10": -0.7, "optB88-vdW": -0.63, "RPBE": -0.6}], "agreement": {"margin": 0.05, "all methods but RPBE": {"on_each_member's_sign": {"agree": 10, "disagree": 0}, "on_each_pair's_order": {"agree": 37, "disagree": 2, "too_close_to_tell": 6}}, "all methods": {"on_each_member's_sign": {"agree": 9, "disagree": 0, "too_close_to_tell": 1}, "on_each_pair's_order": {"agree": 35, "disagree": 3, "too_close_to_tell": 7}}, "r²SCAN+rVV10 against rev-vdW-DF2": {"on_each_member's_sign": {"agree": 10, "disagree": 0}, "on_each_pair's_order": {"agree": 40, "disagree": 0, "too_close_to_tell": 5}, "mean_difference": -0.088, "mean_absolute_difference_as_percent_of_the_mean_size": 13.7, "mean_absolute_difference_in_changes_between_members_as_percent_of_their_mean_size": 23.1}, "optB88-vdW against rev-vdW-DF2": {"on_each_member's_sign": {"agree": 10, "disagree": 0}, "on_each_pair's_order": {"agree": 37, "disagree": 0, "too_close_to_tell": 8}, "mean_difference": 0.089, "mean_absolute_difference_as_percent_of_the_mean_size": 13.5, "mean_absolute_difference_in_changes_between_members_as_percent_of_their_mean_size": 21.2}, "RPBE against rev-vdW-DF2": {"on_each_member's_sign": {"agree": 9, "disagree": 0, "too_close_to_tell": 1}, "on_each_pair's_order": {"agree": 36, "disagree": 1, "too_close_to_tell": 8}, "mean_difference": 0.182, "mean_absolute_difference_as_percent_of_the_mean_size": 27.1, "mean_absolute_difference_in_changes_between_members_as_percent_of_their_mean_size": 34.3}}}, {"quantity": "the barrier, as the rise from the reactants to the highest of them, the top and the products, in eV", "methods_and_checks": ["Plane-wave PAW DFT. rev-vdW-DF2 made the structures and vibrations, from starts that learned potentials proposed, and r²SCAN+rVV10, optB88-vdW and RPBE are single points on those structures. optB88-vdW is close kin to rev-vdW-DF2, so their agreement shows little, and RPBE has no dispersion, so it binds large fragments too weakly. A star marks what is adsorbed. Each fragment is alone in its cell on a clean face, where a film that grows is crowded and rough. Energies are electronic, with no zero-point energy unless they say so. Against 15 barriers of small molecules on Ru, Rh, Ir and NiAl, derived from measurements (three are those of functionals that match molecular beams, one of them RPBE), the mean absolute error was 0.41 eV (46% of the mean size) in rev-vdW-DF2, 0.50 (55%) in r²SCAN+rVV10, 0.35 (39%) in optB88-vdW and 0.16 (18%) in RPBE. On average rev-vdW-DF2 put the 7 from the gas 0.56 eV (77%) too low, the 5 splittings on the surface 0.29 eV (31%) too low and the 3 recombinations 0.28 eV (22%) too high. In rev-vdW-DF2, 29 differences between them of over 0.2 eV (0.87 on average) were 58% off, and 86% had the right sign. So rev-vdW-DF2 missed our pass mark (0.2 eV and 25%, with differences under 50% off and 85% right in sign). RPBE met it. Trends between faces are barely tested. No measured case had a halogen, a precursor or a large ligand, or was on Mo or a silicide."], "members": [{"member": "CoSi(100)", "note": "Further bonds part past its top. SiCl3CH2CHCH2* is taken as it lands from the gas, with no full bond from its Si to the slab. A form with one may be much lower, and may be the one in which it lands on another face. ", "rev-vdW-DF2": 0.56, "r²SCAN+rVV10": 0.69, "optB88-vdW": 0.68, "RPBE": 0.92}, {"member": "CoSi₂(110)", "note": "On the lowest proposed path DFT couldn't converge this step's saddle, so the barrier is only an estimate, which may be too high or too low. SiCl3CH2CHCH2* is taken as it lands from the gas, with no full bond from its Si to the slab. A form with one may be much lower, and may be the one in which it lands on another face.", "rev-vdW-DF2": 1.04, "r²SCAN+rVV10": 1.15, "optB88-vdW": 1.16, "RPBE": 1.35}, {"member": "CoSi₂(111)", "note": "SiCl3CH2CHCH2* is taken as it lands from the gas, with no full bond from its Si to the slab. A form with one may be much lower, and may be the one in which it lands on another face.", "rev-vdW-DF2": 1.43, "r²SCAN+rVV10": 1.62, "optB88-vdW": 1.44, "RPBE": 1.53}, {"member": "IrSi(011)", "note": "SiCl3CH2CHCH2* is taken as it lands from the gas, with no full bond from its Si to the slab. A form with one may be much lower, and may be the one in which it lands on another face.", "rev-vdW-DF2": 1.37, "r²SCAN+rVV10": 1.61, "optB88-vdW": 1.41, "RPBE": 1.59}, {"member": "MnP-type RhSi(011)", "note": "SiCl3CH2CHCH2* is taken as it lands from the gas, with no full bond from its Si to the slab. A form with one may be much lower, and may be the one in which it lands on another face.", "rev-vdW-DF2": 1.27, "r²SCAN+rVV10": 1.54, "optB88-vdW": 1.34, "RPBE": 1.41}, {"member": "NiSi(010)", "note": "SiCl3CH2CHCH2* is taken as it lands from the gas, with no full bond from its Si to the slab. A form with one may be much lower, and may be the one in which it lands on another face.", "rev-vdW-DF2": 0.9, "r²SCAN+rVV10": 0.97, "optB88-vdW": 1.02, "RPBE": 1.35}, {"member": "NiSi(111)", "note": "On the lowest proposed path DFT couldn't converge this step's saddle, so the barrier is only an estimate, which may be too high or too low. SiCl3CH2CHCH2* is taken as it lands from the gas, with no full bond from its Si to the slab. A form with one may be much lower, and may be the one in which it lands on another face.", "r²SCAN+rVV10": 2.36, "optB88-vdW": 2.2, "RPBE": 2.51}, {"member": "NiSi₂(111)", "note": "SiCl3CH2CHCH2* is taken as it lands from the gas, with no full bond from its Si to the slab. A form with one may be much lower, and may be the one in which it lands on another face.", "rev-vdW-DF2": 1.39, "r²SCAN+rVV10": 1.51, "optB88-vdW": 1.42, "RPBE": 1.55}, {"member": "PtSi(011)", "note": "SiCl3CH2CHCH2* is taken as it lands from the gas, with no full bond from its Si to the slab. A form with one may be much lower, and may be the one in which it lands on another face. ", "rev-vdW-DF2": 1.51, "r²SCAN+rVV10": 1.69, "optB88-vdW": 1.5, "RPBE": 1.65}, {"member": "δ-Ni₂Si(100)", "note": "SiCl3CH2CHCH2* is taken as it lands from the gas, with no full bond from its Si to the slab. A form with one may be much lower, and may be the one in which it lands on another face.", "rev-vdW-DF2": 1.42, "r²SCAN+rVV10": 1.67, "optB88-vdW": 1.43, "RPBE": 1.58}]}]}